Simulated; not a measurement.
{"formula": "Mo2Co21B6", "space_group": "Fm-3m", "property": "plasma frequency and Fermi velocity", "method": {"name": "r²SCAN", "program": "The DFT code and BoltzTraP2 26.3.1", "known_error": "In our tests on 28 metals, its plasma frequencies missed the measured ones by 13% in the median and were mostly too high, most of all in the magnets Fe and FeSn, at 1.7 and 2.6 times the measured."}, "notes": ["BoltzTraP2 interpolated the bands from 195 irreducible k-points. The sums over the Fermi surface are at 300 K, without spin–orbit coupling. The plasma frequency is Drude's, unscreened. All electrons are taken to have one mean free path λ, which isn't calculated. Correlations that make electrons heavier are left out.", "These are the figures of the magnetic order that is given, and can change much with that order.", "The remaining notes are on the crystal's structure and ground state.", "r²SCAN puts the magnetic metals Cr, Fe and Co too low in energy beside many of their compounds, so one that has been made can seem unstable, most of all where that element is among its competing phases.", "r²SCAN can give a metal moments that are too large, or that the real one lacks, and can choose the wrong order."], "structure": {"cell": {"a": 10.407}, "sites": [["Mo", "8c", 0.25, 0.25, 0.25], ["Co", "4a", 0, 0, 0], ["Co", "32f", 0.3819, 0.3819, 0.3819], ["Co", "48h", 0, 0.1712, 0.1712], ["B", "24e", 0.2749, 0, 0]], "relaxed_in": "r²SCAN", "starting_structure": "a calculated one from the Materials Project"}, "values": {"plasma_frequency_eV": 2.42, "rms_fermi_velocity_1e5_m_per_s": 1.68, "resistivity_times_mean_free_path_1e-16_ohm_m2": 18.2, "spin_polarisation_of_current_percent": 49}, "ground_state": {"method": "r²SCAN", "program": "dft", "energy_above_hull_meV_per_atom": 31, "magnetic_order": "ferromagnetic"}, "notes_on_the_results": {"notes": ["The mean plasma frequency is 2.09 eV for the majority spin and 1.22 eV for the minority spin, which add in squares. In these sums the two spins have 0.22 and 0.56 states per eV and atom, with root-mean-square velocities of 2.72 and 1.00 × 10⁵ m/s. With one relaxation time, the current's spin polarisation is 49%, in favour of the majority spin."]}, "run_times": {"this_property": ["r²SCAN single point with band energies, 11 runs (29 atoms, 7×7×7 k-mesh, spin-polarised): from 37 s (bands at 20 k-points) to 2.2 min (bands at 160 k-points) on 16 vCPUs (AMD EPYC), summing to 14 min.", "BoltzTraP2, band interpolation and Boltzmann transport, 4 runs (29 atoms, 27 bands): from 8 s (20 irreducible k-points) to 10 s (195 irreducible k-points) on 4 vCPUs (Intel Xeon), summing to 34 s.", "Together these used 3.9 vCPU-hours."]}}